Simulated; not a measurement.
{"formula": "TiNbCo2", "space_group": "P4/mmm", "property": "electric field gradients and quadrupole couplings", "method": {"name": "r²SCAN", "program": "dft", "known_error": "In our tests on 74 crystals, none a known magnet or with a U, 83 quadrupole couplings lay typically 10% from the measured ones, but small ones can be far off, and in four salts with nearly degenerate d orbitals Fe's Mössbauer splittings were mostly 1.6 to 3 times too large."}, "notes": ["The gradients are for atoms at rest. Vzz is the tensor's principal value of largest size. A coupling is the size of eQVzz/h, for the isotope's tabulated quadrupole moment Q (Stone, IAEA, INDC(NDS)-0833, 2021).", "The gradients are those of the magnetic state, whose order, uneven filling of the orbitals or slight distortion can give a site a gradient or an asymmetry that the structure's symmetry forbids. Where it makes a site's atoms differ, the largest is given. An NQR line leaves out the hyperfine field of that order, which would split it.", "The remaining notes are on the crystal's structure and ground state.", "r²SCAN puts the magnetic metals Cr, Fe and Co too low in energy beside many of their compounds, so one that has been made can seem unstable, most of all where that element is among its competing phases.", "r²SCAN can give a metal moments that are too large, or that the real one lacks, and can choose the wrong order."], "caution": "Some of these results are doubtful; see the notes after them.", "values": {"sites": {"Ti": {"Vzz_1e21_V_per_m2": -1.04, "asymmetry": 0.0, "isotope": "49Ti", "quadrupole_coupling_size_MHz": 6.23, "highest_NQR_line_MHz": 1.33}, "Nb": {"Vzz_1e21_V_per_m2": 1.29, "asymmetry": 0.0, "Vzz_axis": "along c", "isotope": "93Nb", "quadrupole_coupling_size_MHz": 9.95, "highest_NQR_line_MHz": 1.66}, "Co": {"Vzz_1e21_V_per_m2": -0.46, "asymmetry": 0.0, "isotope": "59Co", "quadrupole_coupling_size_MHz": 4.7, "highest_NQR_line_MHz": 1.01}}}, "structure": {"cell": {"a": 3.032, "c": 6.087}, "sites": [["Ti", "1a", 0, 0, 0], ["Nb", "1b", 0, 0, 0.5], ["Co", "2h", 0.5, 0.5, 0.2388]], "relaxed_in": "r²SCAN", "starting_structure": "a calculated one from the Alexandria database"}, "ground_state": {"method": "r²SCAN", "program": "dft", "energy_above_hull_meV_per_atom": 8, "magnetic_order": "ferromagnetic"}, "notes_on_the_results": {"notes": ["By Löwdin's projections, Nb's d orbitals hold 4.51 electrons, and dxy + dx²−y² − (dxz + dyz)/2 − dz² is −0.01, with z along the axis of Vzz. These counts move charge from anions to cations, so they compare only between sites with like neighbours, and to about 0.03 electron. A positive imbalance makes Vzz more positive, but uneven p orbitals, which aren't counted, often outweigh it.", "At Ti and Co, a coarser mesh of k-points may change the gradient by up to a quarter, or by 0.04 × 10²¹ V/m² where it is small."]}, "run_times": {"this_property": ["r²SCAN single point with electric field gradients, 2 runs (4 atoms, spin-polarised): 31 s (7,056 k-points) and 69 s (17,576 k-points) on 16 vCPUs (AMD EPYC).", "r²SCAN single point (4 atoms, 3,872 k-points, spin-polarised): 72 s on 4 vCPUs (AMD EPYC).", "Together these used 31 vCPU-minutes."]}}